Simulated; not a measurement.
{"material": "amorphous La₀.₉Si₀.₁O₁.₅₅ on GaAs", "family": "amorphous insulators on silicon, germanium and other cubic channels", "design": {"channel": "GaAs", "host": "La", "guest": "Si", "share": 0.1, "nitrogen": 0}, "what": "one cell of amorphous La₀.₉Si₀.₁O₁.₅₅", "formula": "La34O59Si4", "method": "Quenched from the melt with the learned potential PET-MAD, which also gave the vibrations, and relaxed with its cell in r²SCAN (our DFT code). The gap with vibrations is from one snapshot, so its difference from the gap at rest is noisy. A gap is at Γ. It passes over one filled level for every 20 anions, and up to as many empty ones that are spread over fewer than ten atoms. The optical permittivity is from r²SCAN in VASP.", "check_against_measurements": {"summary": "This method failed its check, against internal photoemission from one group on 12 channels and photoemission from seven groups on silicon. Between channels, a change in the insulator's conduction edge over the channel's valence edge was 0.68 eV off (root mean square), where 0.5 was allowed and predicting no change gives 0.70. A change of insulator was 0.69 eV off for electrons, against 0.64, and 0.87 for holes, against 0.92. Without silica, both were about twice as far off as predicting no change. Against internal photoemission, the conduction edges of insulators other than silica lay 0.5 eV too low on silicon, on average, and 0.5 eV too high on germanium. Barriers for holes were 0.7 eV too high on average, and Al₂O₃'s and HfO₂'s on silicon 0.9 to 2.3 eV too high. Nine of the alloy channels weren't compared, SiGe among them. The channel's gap, which the barrier for electrons subtracts, is unchecked, as are the density, the permittivity and the bonds.", "properties": {}}, "caveats": ["By our own rule, a cell is partly crystallised if its cations' strongest Bragg peak is over half a perfect crystal's. Glassy ones have 0.15 to 0.4 of it, and some lie between.", "The hybrid's gaps of these glasses can miss those of real films by about 2 eV either way. Silica's is 9.9 eV against a measured 8.9 (Afanas'ev and Stesmans, 2000)."], "quench_ps": 13.8, "partly_crystallised": false, "density_g_cm3": 5.742, "optical_permittivity_zz": 3.913, "gap_ev": {"r2scan": 3.887, "hse06": 4.877, "dielectric_dependent_pbe0": 5.663, "dielectric_dependent_pbe0_with_vibrations": 5.337}, "cations": {"La": {"anions_around": 6.412, "median_bond_angstrom": 2.458}, "Si": {"anions_around": 4.0, "median_bond_angstrom": 1.633}}, "largest_force_left_ev_angstrom": 0.037, "structure_from_learned_potential": {"lattice_angstrom": [[11.839, 0.0, 0.0], [0.0, 11.839, 0.0], [0.0, 0.0, 11.839]], "sites_fractional": [["O", 0.2281, 0.0295, 0.3101], ["O", 0.5032, 0.994, 0.1151], ["O", 0.1357, 0.1414, 0.5968], ["O", 0.4693, 0.024, 0.375], ["La", 0.1181, 0.9483, 0.703], ["Si", 0.5479, 0.8681, 0.0728], ["O", 0.7859, 0.9823, 0.3905], ["La", 0.0451, 0.3034, 0.481], ["La", 0.3147, 0.0953, 0.5059], ["O", 0.6921, 0.1779, 0.6499], ["O", 0.6278, 0.242, 0.3693], ["La", 0.6229, 0.0544, 0.4923], ["O", 0.9641, 0.9606, 0.8413], ["O", 0.1347, 0.6324, 0.4813], ["O", 0.2693, 0.4831, 0.1065], ["La", 0.7456, 0.3691, 0.5574], ["Si", 0.2307, 0.5205, 0.9775], ["O", 0.7996, 0.5153, 0.1259], ["La", 0.7992, 0.8302, 0.551], ["La", 0.4853, 0.1646, 0.2434], ["O", 0.0243, 0.1513, 0.3285], ["O", 0.0262, 0.2223, 0.0335], ["La", 0.8219, 0.8183, 0.8738], ["O", 0.7684, 0.7292, 0.3779], ["La", 0.1881, 0.2097, 0.2264], ["La", 0.8653, 0.1018, 0.6993], ["La", 0.2917, 0.7347, 0.5624], ["O", 0.6931, 0.4997, 0.4052], ["La", 0.2001, 0.28, 0.7468], ["O", 0.1369, 0.4136, 0.6238], ["O", 0.6017, 0.2541, 0.0995], ["Si", 0.7566, 0.6073, 0.7193], ["O", 0.4155, 0.5672, 0.5529], ["La", 0.7933, 0.8649, 0.222], ["La", 0.9766, 0.422, 0.132], ["La", 0.8769, 0.5678, 0.3543], ["La", 0.5718, 0.6685, 0.4344], ["O", 0.5495, 0.3869, 0.8555], ["La", 0.2765, 0.7631, 0.8755], ["O", 0.5591, 0.4919, 0.0684], ["O", 0.8418, 0.1612, 0.9152], ["La", 0.0435, 0.5739, 0.6463], ["La", 0.4375, 0.6253, 0.1279], ["La", 0.9947, 0.0148, 0.0242], ["La", 0.2107, 0.5532, 0.3152], ["O", 0.299, 0.9463, 0.7973], ["O", 0.3547, 0.218, 0.8632], ["O", 0.8752, 0.2186, 0.516], ["O", 0.3567, 0.2659, 0.6098], ["O", 0.344, 0.1926, 0.1041], ["O", 0.121, 0.379, 0.3036], ["O", 0.9866, 0.8568, 0.2681], ["O", 0.3529, 0.5697, 0.9252], ["O", 0.954, 0.9496, 0.5847], ["O", 0.1996, 0.4091, 0.9078], ["La", 0.6536, 0.4172, 0.2327], ["La", 0.0549, 0.9725, 0.4063], ["O", 0.4482, 0.8155, 0.9943], ["O", 0.6093, 0.8582, 0.545], ["La", 0.0829, 0.7555, 0.1255], ["O", 0.1537, 0.7454, 0.7192], ["O", 0.7409, 0.9289, 0.7346], ["O", 0.4011, 0.7611, 0.4027], ["O", 0.8626, 0.3606, 0.2791], ["Si", 0.9465, 0.2535, 0.9218], ["O", 0.037, 0.5889, 0.226], ["O", 0.3393, 0.2453, 0.3566], ["O", 0.1413, 0.6242, 0.973], ["O", 0.6631, 0.6292, 0.6222], ["O", 0.8164, 0.0504, 0.1448], ["O", 0.2114, 0.9146, 0.5263], ["O", 0.1733, 0.9217, 0.024], ["O", 0.5599, 0.7895, 0.1864], ["O", 0.5349, 0.0571, 0.8711], ["O", 0.898, 0.378, 0.9484], ["O", 0.7914, 0.4767, 0.7332], ["La", 0.6761, 0.0992, 0.003], ["La", 0.5135, 0.2218, 0.7319], ["O", 0.8649, 0.6916, 0.7014], ["O", 0.2635, 0.7164, 0.204], ["O", 0.4154, 0.7334, 0.7331], ["La", 0.434, 0.3884, 0.4713], ["O", 0.9103, 0.8334, 0.046], ["La", 0.4961, 0.5495, 0.7316], ["La", 0.8301, 0.169, 0.3111], ["La", 0.7159, 0.4649, 0.9444], ["La", 0.5303, 0.9024, 0.7353], ["O", 0.5591, 0.3892, 0.6152], ["O", 0.6704, 0.8845, 0.0129], ["O", 0.4696, 0.5216, 0.2984], ["O", 0.926, 0.4754, 0.5153], ["La", 0.3589, 0.8871, 0.2734], ["O", 0.6968, 0.643, 0.8408], ["O", 0.007, 0.2331, 0.801], ["La", 0.4185, 0.3499, 0.9986], ["La", 0.3512, 0.0451, 0.959], ["O", 0.4742, 0.0496, 0.6226]]}, "structure_after_r2scan": {"lattice_angstrom": [[11.681, -0.259, 0.012], [-0.259, 12.117, -0.099], [0.012, -0.099, 11.814]], "sites_fractional": [["O", 0.2254, 0.0261, 0.3018], ["O", 0.5035, 0.9977, 0.1174], ["O", 0.1366, 0.1176, 0.6239], ["O", 0.4669, 0.0219, 0.3777], ["La", 0.1159, 0.9358, 0.7013], ["Si", 0.5454, 0.8765, 0.0703], ["O", 0.7864, 0.9812, 0.3899], ["La", 0.0379, 0.326, 0.4641], ["La", 0.3096, 0.0913, 0.5092], ["O", 0.6929, 0.1814, 0.653], ["O", 0.6369, 0.2328, 0.3713], ["La", 0.622, 0.0512, 0.4959], ["O", 0.9684, 0.961, 0.8384], ["O", 0.1467, 0.6254, 0.4836], ["O", 0.2759, 0.4864, 0.1012], ["La", 0.7425, 0.3694, 0.5542], ["Si", 0.2389, 0.523, 0.9728], ["O", 0.8036, 0.5132, 0.1425], ["La", 0.7868, 0.8291, 0.5531], ["La", 0.4858, 0.1614, 0.248], ["O", 0.0276, 0.1514, 0.334], ["O", 0.0342, 0.2233, 0.0294], ["La", 0.8153, 0.827, 0.8697], ["O", 0.7579, 0.7299, 0.3743], ["La", 0.1902, 0.2067, 0.229], ["La", 0.8725, 0.1069, 0.6927], ["La", 0.2984, 0.7384, 0.5649], ["O", 0.6945, 0.499, 0.4052], ["La", 0.1934, 0.2755, 0.745], ["O", 0.1405, 0.4095, 0.617], ["O", 0.6042, 0.2555, 0.1039], ["Si", 0.7629, 0.6095, 0.7196], ["O", 0.4134, 0.571, 0.5604], ["La", 0.7878, 0.8657, 0.2217], ["La", 0.9843, 0.4202, 0.1399], ["La", 0.8771, 0.581, 0.3525], ["La", 0.5654, 0.6562, 0.4332], ["O", 0.5509, 0.3906, 0.8572], ["La", 0.2758, 0.7628, 0.8789], ["O", 0.5617, 0.4924, 0.0714], ["O", 0.8496, 0.1449, 0.9152], ["La", 0.0484, 0.5702, 0.6486], ["La", 0.4455, 0.6279, 0.1245], ["La", 0.9958, 0.015, 0.0235], ["La", 0.2244, 0.5691, 0.3106], ["O", 0.3049, 0.938, 0.7957], ["O", 0.3474, 0.2126, 0.8631], ["O", 0.8774, 0.2232, 0.5172], ["O", 0.35, 0.2606, 0.6129], ["O", 0.3459, 0.1924, 0.1051], ["O", 0.1379, 0.3838, 0.2969], ["O", 0.9826, 0.8426, 0.2711], ["O", 0.3608, 0.5853, 0.9276], ["O", 0.95, 0.9458, 0.5809], ["O", 0.223, 0.4118, 0.8976], ["La", 0.6517, 0.4146, 0.2348], ["La", 0.0487, 0.9705, 0.4034], ["O", 0.4438, 0.8254, 0.9905], ["O", 0.5937, 0.8564, 0.5455], ["La", 0.0762, 0.7516, 0.1181], ["O", 0.1563, 0.7349, 0.7167], ["O", 0.7371, 0.9322, 0.7295], ["O", 0.3851, 0.7363, 0.3858], ["O", 0.879, 0.3577, 0.2906], ["Si", 0.9438, 0.2497, 0.9262], ["O", 0.0416, 0.5897, 0.2266], ["O", 0.3419, 0.2393, 0.3617], ["O", 0.1382, 0.611, 0.9692], ["O", 0.6674, 0.6307, 0.623], ["O", 0.8202, 0.0495, 0.1476], ["O", 0.2126, 0.9078, 0.5155], ["O", 0.1694, 0.9205, 0.0204], ["O", 0.56, 0.7979, 0.1807], ["O", 0.5349, 0.0671, 0.8732], ["O", 0.8819, 0.3612, 0.9655], ["O", 0.799, 0.4834, 0.7307], ["La", 0.6775, 0.1044, 0.0063], ["La", 0.5126, 0.2253, 0.7325], ["O", 0.871, 0.6984, 0.7023], ["O", 0.2638, 0.7222, 0.1831], ["O", 0.4204, 0.7345, 0.7385], ["La", 0.4092, 0.3904, 0.4837], ["O", 0.9071, 0.8343, 0.0433], ["La", 0.4975, 0.5575, 0.7371], ["La", 0.8301, 0.1678, 0.3133], ["La", 0.7176, 0.4688, 0.9478], ["La", 0.5231, 0.9106, 0.7381], ["O", 0.5525, 0.391, 0.6117], ["O", 0.6678, 0.8944, 0.0065], ["O", 0.4678, 0.5215, 0.2993], ["O", 0.9255, 0.483, 0.5108], ["La", 0.3538, 0.8832, 0.2776], ["O", 0.6996, 0.6405, 0.842], ["O", 0.9957, 0.2508, 0.7993], ["La", 0.4134, 0.3473, 0.9985], ["La", 0.3486, 0.0451, 0.9594], ["O", 0.4696, 0.0545, 0.6228]]}, "run_times": ["r²SCAN and HSE06 on the channel's crystal in our DFT code (8 atoms): 46 s on 16 vCPUs (Intel Xeon).", "melt, quench and vibrations of the glass with PET-MAD, 6 runs (97 atoms): 786 to 857 s each on 4 vCPUs (Intel Xeon).", "r²SCAN relaxation of the glass in our DFT code, 6 runs (97 atoms): 129 to 767 s each on 16 vCPUs (AMD EPYC, Intel Xeon).", "levels of the glass in our DFT code, once with HSE06 and twice with dielectric-dependent PBE0, 6 runs (97 atoms): 252 to 488 s each on 16 vCPUs (AMD EPYC, Intel Xeon).", "melt and quench of the insulator on the channel with PET-MAD, 10 runs (220 atoms): 1,036 to 1,481 s each on 16 vCPUs (AMD EPYC).", "r²SCAN relaxation of the stack in our DFT code, 10 runs (220 atoms): 282 to 571 s each on 16 vCPUs (AMD EPYC, Intel Xeon)."]}